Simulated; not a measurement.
{"formula": "Ca4Rh2Zn3", "space_group": "C2/m", "property": "relaxed structure and formation energy", "method": {"name": "r²SCAN", "program": "dft", "known_error": "On alloys and other crystals with few anions or none in our tests, it missed measured formation enthalpies by 0.05 eV per atom and volumes by 1.5% on average. Its competing phases and elements may have used any of our builds. Put on one zero, their energies agreed within 0.13 meV per atom in nine of ten, but about one magnetic run in fifty ended in another state."}, "notes": ["A learned potential took the relaxation's first steps, and DFT finished it. No distortion of lower symmetry was looked for, except any that an order of spins or orbitals brings, so the crystal may be unstable against one.", "The hull is built from a list of measured and predicted phases of these elements, in the same method. Most of those were relaxed by a learned potential and then loosely by DFT, which in a few left the potential's cell as it was.", "In our tests the cohesive energies of 22 transition metals missed by 0.4 eV per atom on average, and a compound carries its elements' errors in proportion.", "The states at the Fermi level are averaged over about 0.1 eV.", "A label such as Ca1 counts that element's sites, in the structure's order.", "The formation energy is relative to fcc Ca, fcc Rh and hcp Zn.", "Our list of phases has no other structure of this formula, so none was compared."], "structure": {"cell": {"a": 15.646, "b": 4.036, "c": 7.043, "beta": 109.71}, "sites": [["Ca", "4i", 0.2288, 0, 0.1834], ["Ca", "4i", 0.4266, 0, 0.6339], ["Rh", "4i", 0.4071, 0, 0.0525], ["Zn", "2a", 0, 0, 0], ["Zn", "4i", 0.0977, 0, 0.7371]], "relaxed_in": "r²SCAN", "before_relaxation": {"source": "a calculated one from the Alexandria database", "space_group": "C2/m", "cell": {"a": 15.601, "b": 4.101, "c": 7.056, "beta": 109.49}, "sites": [["Ca", "4i", 0.2289, 0, 0.1824], ["Ca", "4i", 0.4259, 0, 0.6363], ["Rh", "4i", 0.4049, 0, 0.0529], ["Zn", "2a", 0, 0, 0], ["Zn", "4i", 0.0975, 0, 0.729]]}}, "values": {"formation_energy_eV_per_atom": -0.409, "energy_above_hull_meV_per_atom": 16, "cohesive_energy_eV_per_atom": 3.03, "band_gap_eV": 0.0, "states_at_fermi_level_per_eV_per_atom": 0.5, "unenhanced_sommerfeld_coefficient_mJ_per_K2_per_mol_of_atoms": 1.18, "density_g_per_cm3": 4.46, "volume_Å3_per_atom": 23.26, "magnetic_order": "none", "dimensions_of_bonding": 3, "is_polar": false, "nearest_neighbours_Å": {"Rh–Zn": 2.52, "Ca–Rh": 2.79}, "neighbours": {"Ca1": "3 Rh (2 at 3.00 and 1 at 3.22 Å), 4 Zn (1 at 3.12, 2 at 3.28 and 1 at 3.37 Å) and 5 Ca (2 at 3.51, 1 at 3.61 and 2 at 3.71 Å)", "Ca2": "2 Rh at 2.79 and 3.06 Å, 6 Zn (2 at 3.17, 2 at 3.22 and 2 at 3.23 Å) and 4 Ca (1 at 3.43, 1 at 3.61 and 2 at 3.71 Å)", "Rh": "4 Zn (2 at 2.52 and 2 at 2.59 Å), 5 Ca at 2.79 to 3.22 Å and 1 Rh at 3.23 Å", "Zn1": "4 Rh at 2.59 Å, 2 Zn at 2.77 Å and 6 Ca (4 at 3.17 and 2 at 3.37 Å)", "Zn2": "2 Rh at 2.52 Å, 1 Zn at 2.77 Å and 7 Ca at 3.12 to 3.28 Å"}, "lowest_mixture_of_other_formulas": [{"formula": "Ca2RhZn", "space_group": "P2_1/m", "share_of_atoms": 0.667, "formation_energy_eV_per_atom": -0.418, "structure_is_from": "Alexandria"}, {"formula": "Ca2RhZn3", "space_group": "P6_3/mmc", "share_of_atoms": 0.333, "formation_energy_eV_per_atom": -0.438, "structure_is_by_analogy": true}], "energy_above_that_mixture_meV_per_atom": 16}, "notes_on_the_results": {"notes": ["The relaxed crystal is itself among the listed phases, one from Alexandria.", "No lower state came from starting with parallel spins."]}, "run_times": {"relaxation_and_ground_state": ["The learned potential PET-MAD, first guess at the structure, which DFT may not use (9 atoms): 14 s on 4 vCPUs (AMD EPYC).", "r²SCAN single point, 2 runs (9 atoms): 12 s (160 k-points, light settings) and 32 s (48 k-points, spin-polarised) on 4 vCPUs (AMD EPYC).", "r²SCAN single point, 3 runs (9 atoms): from 5 s (160 k-points, spin-polarised, light settings) to 9 s (432 k-points) on 16 vCPUs (AMD EPYC), summing to 22 s.", "r²SCAN relaxation, 2 runs (9 atoms, 5 steps): 11 s (200 k-points) and 18 s (432 k-points) on 16 vCPUs (AMD EPYC).", "r²SCAN single point with band energies (9 atoms, 225 k-points, bands at 282 k-points): 12 s on 16 vCPUs (AMD EPYC).", "Together these used 21 vCPU-minutes."]}}